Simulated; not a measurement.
{"formula": "KNaCaSn", "space_group": "F-43m", "property": "Mössbauer parameters", "of": {"nucleus": "119Sn"}, "method": {"name": "r²SCAN", "program": "dft", "known_error": "In our tests its isomer shifts missed 27 measured ones by 0.12 mm/s on average, and its splittings were typically a quarter off, and too large for tin(II)."}, "notes": ["The parameters are for atoms at rest. Velocities are for the γ ray of 23.87 keV.", "The isomer shift is against CaSnO₃ or SnO₂, from the density at the nucleus by a straight line that is fitted to the measured shifts of 27 sites. How well it ranks similar crystals hasn't been tested.", "The values leave out spin–orbit coupling."], "structure": {"cell": {"a": 7.883}, "sites": [["K", "4a", 0, 0, 0], ["Na", "4c", 0.25, 0.25, 0.25], ["Ca", "4d", 0.75, 0.75, 0.75], ["Sn", "4b", 0.5, 0.5, 0.5]], "relaxed_in": "r²SCAN", "starting_structure": "a calculated one from the Alexandria database"}, "values": {"sites": {"Sn": {"isomer_shift_mm_per_s": 1.76, "quadrupole_splitting_mm_per_s": 0}}}, "ground_state": {"method": "r²SCAN", "program": "dft", "energy_above_hull_meV_per_atom": 41, "magnetic_order": "none"}, "notes_on_the_results": {"notes": ["By Löwdin's projections, Sn's valence shell holds 1.55 s and 4.03 p electrons. These counts move charge from anions to cations, so they compare only between sites with like neighbours, and to about 0.03 electron. In a few test crystals an s electron was worth about +3.6 mm/s of shift, and a p electron −0.4.", "The remaining notes are on the crystal's structure and ground state.", "At its size, the gap in r²SCAN is typically 20 to 40% too narrow, by our tests, and can be under half the real one."]}, "run_times": {"this_property": ["r²SCAN single point with electric field gradients (4 atoms, 7×7×7 k-mesh): 6 s on 4 vCPUs (Intel Xeon).", "r²SCAN single point (4 atoms, 7×7×7 k-mesh): 5 s on 4 vCPUs (Intel Xeon).", "Together these used 44 vCPU-seconds."]}}